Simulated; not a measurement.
{"formula": "Co3N", "space_group": "P6_322", "property": "Bader charges", "method": {"name": "r²SCAN, with Bader's analysis of the density", "program": "our DFT code", "known_error": "In our tests on over 100 crystals, our DFT code's and VASP's mean charges of an element differed by 0.01 e in the median, and by about 0.3 e at most, in perchlorates, where our DFT code's match a calculation with all the electrons."}, "notes": ["A Bader charge is not an oxidation state: in a salt it's usually smaller, and in an alloy it also counts how the atoms share the space.", "Our own script averages the atoms' charges, and gives any maximum of the density on a bond between two like atoms of a non-metal or metalloid to those atoms.", "Electrons between the atoms, as in an electride, count as an atom's unless the density has a maximum there.", "The remaining notes are on the crystal's structure and ground state.", "r²SCAN can give a metal moments that are too large, or that the real one lacks, and can choose the wrong order.", "r²SCAN puts the magnetic metals Cr, Fe and Co too low in energy beside many of their compounds, so this crystal's energy above the hull may be too high."], "caution": "The crystal's structure or ground state is in some doubt; see the notes after the results.", "structure": {"cell": {"a": 4.538, "c": 4.339}, "sites": [["Co", "6g", 0.3263, 0, 0], ["N", "2c", "1/3", "2/3", 0.25]], "relaxed_in": "r²SCAN", "starting_structure": "a calculated one from the Materials Cloud three-dimensional crystals database, as copied in the data set Massive Atomic Diversity"}, "values": {"mean_charges_e": {"Co": 0.43, "N": -1.29}, "mean_basin_volumes_Å3": {"Co": 10.3, "N": 7.8}}, "ground_state": {"method": "r²SCAN", "program": "our DFT code", "energy_above_hull_meV_per_atom": 174, "magnetic_order": "antiferromagnetic"}, "notes_on_the_results": {"notes": ["The remaining notes are on the crystal's structure and ground state.", "In its magnetic order, a distortion shifts atoms by up to 0.03 Å, which is averaged out in the structure that is given."]}, "run_times": {"this_property": ["Our DFT code, r²SCAN single point with Bader charges (16 atoms, 600 k-points, spin-polarised): 28 s on 16 vCPUs (AMD EPYC)."]}}